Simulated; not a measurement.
{"material": "amorphous Y₀.₈Al₀.₂O₁.₅ on Ge", "family": "amorphous insulators on silicon, germanium and other cubic channels", "design": {"channel": "Ge", "host": "Y", "guest": "Al", "share": 0.2, "nitrogen": 0}, "what": "one cell of amorphous Y₀.₈Al₀.₂O₁.₅", "formula": "Al8Y32O60", "method": "Quenched from the melt with the learned potential PET-MAD, which also gave the vibrations, and relaxed with its cell in r²SCAN (our DFT code). The gap with vibrations is from one snapshot, so its difference from the gap at rest is noisy. A gap is at Γ. It passes over one filled level for every 20 anions, and up to as many empty ones that are spread over fewer than ten atoms. The optical permittivity is from r²SCAN in VASP.", "check_against_measurements": {"summary": "This method failed its check, against internal photoemission from one group on 12 channels and photoemission from seven groups on silicon. Between channels, a change in the insulator's conduction edge over the channel's valence edge was 0.68 eV off (root mean square), where 0.5 was allowed and predicting no change gives 0.70. A change of insulator was 0.69 eV off for electrons, against 0.64, and 0.87 for holes, against 0.92. Without silica, both were about twice as far off as predicting no change. Against internal photoemission, the conduction edges of insulators other than silica lay 0.5 eV too low on silicon, on average, and 0.5 eV too high on germanium. Barriers for holes were 0.7 eV too high on average, and Al₂O₃'s and HfO₂'s on silicon 0.9 to 2.3 eV too high. Nine of the alloy channels weren't compared, SiGe among them. The channel's gap, which the barrier for electrons subtracts, is unchecked, as are the density, the permittivity and the bonds.", "properties": {}}, "caveats": ["By our own rule, a cell is partly crystallised if its cations' strongest Bragg peak is over half a perfect crystal's. Glassy ones have 0.15 to 0.4 of it, and some lie between.", "The hybrid's gaps of these glasses can miss those of real films by about 2 eV either way. Silica's is 9.9 eV against a measured 8.9 (Afanas'ev and Stesmans, 2000)."], "quench_ps": 13.8, "partly_crystallised": false, "density_g_cm3": 4.663, "optical_permittivity_zz": 3.584, "gap_ev": {"r2scan": 4.363, "hse06": 5.327, "dielectric_dependent_pbe0": 6.32, "dielectric_dependent_pbe0_with_vibrations": 6.011}, "cations": {"Al": {"anions_around": 4.125, "median_bond_angstrom": 1.774}, "Y": {"anions_around": 6.219, "median_bond_angstrom": 2.29}}, "largest_force_left_ev_angstrom": 0.021, "structure_from_learned_potential": {"lattice_angstrom": [[11.322, 0.0, 0.0], [0.0, 11.322, 0.0], [0.0, 0.0, 11.322]], "sites_fractional": [["O", 0.1488, 0.1874, 0.1765], ["Y", 0.4072, 0.2115, 0.86], ["Y", 0.996, 0.5893, 0.4234], ["O", 0.9021, 0.4962, 0.5954], ["Al", 0.2985, 0.7162, 0.7818], ["O", 0.9275, 0.6863, 0.799], ["Y", 0.5332, 0.8161, 0.6736], ["Al", 0.694, 0.8961, 0.1555], ["O", 0.0485, 0.5209, 0.9877], ["Y", 0.7259, 0.5833, 0.5177], ["Y", 0.1696, 0.1091, 0.3628], ["O", 0.1199, 0.7593, 0.4053], ["O", 0.1627, 0.705, 0.0935], ["O", 0.8009, 0.8867, 0.2737], ["O", 0.6083, 0.6276, 0.363], ["Y", 0.4544, 0.5171, 0.2971], ["O", 0.579, 0.603, 0.9085], ["O", 0.0893, 0.3007, 0.3816], ["Y", 0.1724, 0.961, 0.703], ["O", 0.0848, 0.0187, 0.5201], ["O", 0.7566, 0.9932, 0.0585], ["Y", 0.5308, 0.7951, 0.3261], ["O", 0.4265, 0.548, 0.1083], ["O", 0.4483, 0.3854, 0.9235], ["O", 0.8401, 0.9679, 0.5403], ["O", 0.4191, 0.319, 0.6922], ["O", 0.2077, 0.2917, 0.9221], ["O", 0.3377, 0.8964, 0.6015], ["O", 0.9612, 0.3564, 0.184], ["Y", 0.873, 0.3163, 0.3543], ["Y", 0.5151, 0.2968, 0.5275], ["Y", 0.0273, 0.7851, 0.9511], ["O", 0.4074, 0.6586, 0.6663], ["O", 0.8246, 0.5023, 0.3634], ["O", 0.3624, 0.8906, 0.076], ["O", 0.328, 0.6019, 0.8818], ["Y", 0.2681, 0.6914, 0.5166], ["O", 0.4393, 0.1406, 0.096], ["Y", 0.7697, 0.6283, 0.8993], ["Y", 0.7962, 0.6476, 0.2044], ["O", 0.4286, 0.8215, 0.847], ["O", 0.6349, 0.4301, 0.6076], ["O", 0.5717, 0.1107, 0.5966], ["Y", 0.6005, 0.1962, 0.1984], ["Al", 0.0838, 0.5748, 0.1299], ["O", 0.879, 0.724, 0.5026], ["Y", 0.1299, 0.1228, 0.9901], ["Y", 0.5999, 0.4352, 0.0362], ["Al", 0.6469, 0.076, 0.724], ["O", 0.5667, 0.9712, 0.22], ["Y", 0.0478, 0.5497, 0.7127], ["Y", 0.7549, 0.1341, 0.9375], ["O", 0.5737, 0.1217, 0.8519], ["Y", 0.2041, 0.8226, 0.2375], ["O", 0.307, 0.1815, 0.4849], ["O", 0.3927, 0.4349, 0.4566], ["Y", 0.8999, 0.3792, 0.9994], ["Y", 0.9663, 0.8819, 0.4198], ["O", 0.1063, 0.1534, 0.7434], ["O", 0.9858, 0.6281, 0.2351], ["O", 0.8541, 0.7458, 0.0357], ["O", 0.173, 0.7039, 0.6854], ["Y", 0.8035, 0.3559, 0.6917], ["Y", 0.7079, 0.055, 0.4336], ["O", 0.6815, 0.6886, 0.6797], ["O", 0.5498, 0.1624, 0.3823], ["Al", 0.1156, 0.2995, 0.7938], ["O", 0.8356, 0.2266, 0.5227], ["Y", 0.2788, 0.4625, 0.9985], ["Al", 0.1064, 0.3298, 0.2241], ["Y", 0.2335, 0.3609, 0.5314], ["Al", 0.326, 0.9118, 0.9243], ["Y", 0.4899, 0.4984, 0.7579], ["Y", 0.9425, 0.1009, 0.6377], ["O", 0.2864, 0.05, 0.8743], ["O", 0.7065, 0.2731, 0.05], ["O", 0.3311, 0.984, 0.2995], ["O", 0.0631, 0.9659, 0.2778], ["Y", 0.4646, 0.7059, 0.0129], ["O", 0.3593, 0.7125, 0.3309], ["O", 0.6807, 0.9262, 0.7395], ["Y", 0.9212, 0.0347, 0.1576], ["O", 0.5709, 0.8928, 0.4821], ["O", 0.7475, 0.4327, 0.8583], ["O", 0.6186, 0.7592, 0.1408], ["O", 0.7824, 0.1574, 0.7454], ["Al", 0.4193, 0.0079, 0.1676], ["O", 0.1846, 0.459, 0.1824], ["O", 0.7717, 0.5215, 0.0715], ["O", 0.9724, 0.3591, 0.8051], ["O", 0.5654, 0.381, 0.226], ["Y", 0.4219, 0.0288, 0.4831], ["O", 0.9399, 0.1733, 0.0017], ["O", 0.9852, 0.9323, 0.7461], ["Y", 0.8377, 0.8205, 0.6779], ["O", 0.7925, 0.1504, 0.2804], ["O", 0.0575, 0.9527, 0.0387], ["O", 0.209, 0.8297, 0.8627], ["O", 0.181, 0.4067, 0.7082], ["O", 0.1528, 0.5363, 0.5127]]}, "structure_after_r2scan": {"lattice_angstrom": [[10.881, -0.068, -0.225], [-0.068, 11.437, -0.038], [-0.225, -0.038, 11.511]], "sites_fractional": [["O", 0.1633, 0.2061, 0.2052], ["Y", 0.3952, 0.2135, 0.8261], ["Y", 0.0069, 0.5876, 0.4122], ["O", 0.9014, 0.4779, 0.5916], ["Al", 0.3067, 0.7203, 0.7757], ["O", 0.9401, 0.6933, 0.8031], ["Y", 0.5376, 0.8147, 0.6685], ["Al", 0.6919, 0.8957, 0.1571], ["O", 0.0722, 0.4885, 0.0194], ["Y", 0.7274, 0.5785, 0.5155], ["Y", 0.1652, 0.1156, 0.3804], ["O", 0.1224, 0.7587, 0.403], ["O", 0.1726, 0.7034, 0.0887], ["O", 0.8034, 0.8852, 0.2756], ["O", 0.5871, 0.6148, 0.375], ["Y", 0.4206, 0.5074, 0.2854], ["O", 0.5776, 0.6111, 0.9175], ["O", 0.0841, 0.3021, 0.4056], ["Y", 0.179, 0.9369, 0.694], ["O", 0.0892, 0.0077, 0.5289], ["O", 0.7555, 0.9893, 0.0586], ["Y", 0.5365, 0.7834, 0.325], ["O", 0.4136, 0.5364, 0.093], ["O", 0.4444, 0.3794, 0.904], ["O", 0.8396, 0.9623, 0.5409], ["O", 0.4042, 0.3303, 0.6746], ["O", 0.2004, 0.2724, 0.9151], ["O", 0.3497, 0.8884, 0.5917], ["O", 0.9659, 0.3627, 0.2092], ["Y", 0.8673, 0.3219, 0.3674], ["Y", 0.5004, 0.2937, 0.5082], ["Y", 0.0372, 0.7958, 0.9598], ["O", 0.4117, 0.6555, 0.6657], ["O", 0.8246, 0.5129, 0.3567], ["O", 0.3678, 0.8907, 0.0664], ["O", 0.3228, 0.6113, 0.8769], ["Y", 0.281, 0.693, 0.509], ["O", 0.4043, 0.1335, 0.1006], ["Y", 0.772, 0.62, 0.8884], ["Y", 0.8014, 0.6429, 0.1849], ["O", 0.434, 0.8252, 0.838], ["O", 0.6309, 0.4256, 0.589], ["O", 0.5702, 0.1108, 0.59], ["Y", 0.5913, 0.1981, 0.1912], ["Al", 0.1057, 0.5745, 0.1434], ["O", 0.9001, 0.7132, 0.5211], ["Y", 0.1744, 0.1251, 0.0321], ["Y", 0.5904, 0.4342, 0.0292], ["Al", 0.6455, 0.0759, 0.7191], ["O", 0.5669, 0.9717, 0.2192], ["Y", 0.0478, 0.5775, 0.6925], ["Y", 0.761, 0.1281, 0.9348], ["O", 0.5686, 0.1237, 0.8414], ["Y", 0.191, 0.8296, 0.2346], ["O", 0.3144, 0.1764, 0.4966], ["O", 0.3691, 0.4196, 0.4416], ["Y", 0.9105, 0.3636, 0.0258], ["Y", 0.9629, 0.8758, 0.4235], ["O", 0.1084, 0.2206, 0.6788], ["O", 0.9962, 0.6399, 0.2297], ["O", 0.8583, 0.7383, 0.0286], ["O", 0.178, 0.734, 0.6699], ["Y", 0.7949, 0.3487, 0.6907], ["Y", 0.7109, 0.0608, 0.4296], ["O", 0.6893, 0.6841, 0.6825], ["O", 0.5458, 0.1604, 0.3718], ["Al", 0.0959, 0.3126, 0.7993], ["O", 0.8228, 0.2152, 0.5189], ["Y", 0.2671, 0.4602, 0.9614], ["Al", 0.1176, 0.3427, 0.2574], ["Y", 0.2242, 0.3563, 0.5663], ["Al", 0.3336, 0.9157, 0.9165], ["Y", 0.5129, 0.4953, 0.7512], ["Y", 0.9479, 0.103, 0.6357], ["O", 0.2827, 0.0471, 0.8589], ["O", 0.7051, 0.2684, 0.0418], ["O", 0.3246, 0.9794, 0.2963], ["O", 0.0568, 0.9745, 0.2933], ["Y", 0.4488, 0.7018, 0.0141], ["O", 0.3532, 0.7119, 0.3194], ["O", 0.684, 0.9292, 0.7402], ["Y", 0.9232, 0.0421, 0.1653], ["O", 0.5765, 0.8877, 0.4781], ["O", 0.699, 0.4406, 0.8253], ["O", 0.62, 0.7549, 0.1463], ["O", 0.7867, 0.1544, 0.7456], ["Al", 0.4137, 0.0003, 0.1698], ["O", 0.1966, 0.4768, 0.2351], ["O", 0.7795, 0.5106, 0.055], ["O", 0.9455, 0.3462, 0.8319], ["O", 0.5539, 0.3782, 0.2158], ["Y", 0.4249, 0.0201, 0.4754], ["O", 0.9548, 0.165, 0.0206], ["O", 0.9901, 0.9483, 0.7541], ["Y", 0.8439, 0.8255, 0.6822], ["O", 0.7933, 0.1563, 0.2782], ["O", 0.0863, 0.9514, 0.0675], ["O", 0.2108, 0.8257, 0.8635], ["O", 0.17, 0.4419, 0.7564], ["O", 0.1571, 0.5398, 0.5297]]}, "run_times": ["r²SCAN and HSE06 on the channel's crystal in our DFT code (8 atoms): 44 s on 16 vCPUs (Intel Xeon).", "melt, quench and vibrations of the glass with PET-MAD, 6 runs (100 atoms): 1,628 to 1,835 s each on 4 vCPUs (AMD EPYC, Intel Xeon).", "r²SCAN relaxation of the glass in our DFT code, 6 runs (100 atoms): 88 to 340 s each on 16 vCPUs (AMD EPYC, Intel Xeon).", "levels of the glass in our DFT code, once with HSE06 and twice with dielectric-dependent PBE0, 6 runs (100 atoms): 212 to 380 s each on 16 vCPUs (AMD EPYC, Intel Xeon).", "melt and quench of the insulator on the channel with PET-MAD, 10 runs (229 atoms): 599 to 1,861 s each on 16 vCPUs (AMD EPYC, Intel Xeon).", "r²SCAN relaxation of the stack in our DFT code, 10 runs (229 atoms): 166 to 407 s each on 16 vCPUs (AMD EPYC, Intel Xeon)."]}